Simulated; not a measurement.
{"material": "amorphous SiO₂/largely crystalline HfO₂ with an oxide layer of 75% B and 25% Sm", "family": "dipole layers between amorphous silica and largely crystalline hafnia", "design": {"dopant": "Sm", "codopant": "B", "share": 75}, "added_cations_1e14_per_cm2": {"B": 5.44, "Sm": 1.81}, "method": "Learned potentials made this structure. NEP89 quenched the two films, and PET-MAD relaxed them, and then, with every mass set to 25 u, melted the middle of the stack at 5000 K, held it at 3200 K for 4.5 ps, cooled it to 1400 K in 9 ps and then to 100 K, and relaxed it. r²SCAN in our DFT code at 500 eV (PAW, Γ point, dipole correction) then relaxed it for up to 12 steps, towards 0.12 eV/Å. Atoms tagged 0 stayed where the potentials put them, and those tagged 2 moved as one body. The undoped stacks' and crystalline oxides' values were calculated beforehand in our DFT code, with the same PAW files. A threshold shift is the vacuum step of a blank, which is the same stack with a layer of HfO₂, less this stack's. The learned potential is poor for open 4f shells, so it melted Y in place of Sm, and only the DFT relaxation tells the two apart. There Sm is trivalent, with its 4f electrons held in the core, so their levels are left out of the gap.", "check_against_measurements": "This method missed its check: for six elements, differences between mean shifts were 0.32 V off, where 0.25 was allowed and predicting no change gives 0.44. That supports a large change's direction, and not its size. The other quantities are unchecked. No measured shift was compared for B. No measured shift was compared for Sm.", "limits": "There is no silicon channel, gate metal or fixed charge, and the layer was put at the interface by hand. The potentials have no explicit long-range electrostatics. PET-MAD's energies favour large dipoles more than r²SCAN's do, so it probably exaggerates differences between layers. The slab's free faces can set its gap. The melt's height is fixed by an assumed volume for each oxide, which the added thickness mostly repeats.", "note": "This is one small glass. Its step scatters from glass to glass by 0.6 to 1.2 V, depending on the layer, so only the mean of many is a prediction. A state's shares are as our DFT code divides it among the atoms, and another division would give other shares.", "caution": "Some of these results are doubtful; see the notes after them.", "zero_of_the_shifts": "The blank only adds HfO₂ to HfO₂, which should shift nothing, yet its vacuum step lies 0.26 ± 0.05 V from that of the stack with no layer, for an unknown cause. So the zero of these shifts is unsure by about that much, and those from the blank were mostly more negative than the measured ones. This layer's mean shift is negative from the blank and positive from the stack with no layer, so the calculation doesn't show which way it moves a threshold.", "threshold_shift_of_all_cells_V": {"mean": -0.208, "standard_error": 0.078, "cells": 127, "mean_from_the_stack_with_no_layer": 0.052}, "r2SCAN": {"vacuum_step_hafnia_less_silica_eV": -0.416, "slab_gap_eV": 4.168, "highest_filled_state_shares": {"O": 0.95, "Si": 0.0, "Hf": 0.04, "B": 0.01, "Sm": 0.0}, "lowest_empty_state_shares": {"O": 0.68, "Si": 0.3, "Hf": 0.01, "B": 0.0, "Sm": 0.01}, "threshold_shift_V": -1.409, "largest_force_left_eV_per_angstrom": 0.072, "dopants": {"B": {"effective_coordination_number": 2.97, "oxygen_bond_angstrom": 1.375, "share_of_its_oxygens_on_Si": 0.19, "share_of_its_oxygens_on_Hf": 0.62}, "Sm": {"effective_coordination_number": 4.93, "oxygen_bond_angstrom": 2.293, "share_of_its_oxygens_on_Si": 0.27, "share_of_its_oxygens_on_Hf": 0.73}}, "Si_O_Si_bridges": 43, "oxygens_on_one_Si": 9, "O_O_bonds": 0}, "structure_from_the_learned_potentials": {"cell_angstrom": [10.5, 10.5, 29.0], "elements": "O Si O O O O O O Si Si O O O Si O O O Si O O Si O O O Si Si O Si Si Si Si O O O O O O Si Si O Si O Si O O O O O Si Si O O O Si O O O Si O O Si O Si O O Si Si O O O O O Hf O O O Hf O O O O O O O O O Hf O Hf O O O O O O O Hf O O O O O Hf O Hf O O O Hf O Hf Hf Hf O O O Hf O Hf Hf O O O Hf Hf O Hf O Hf O O Hf O O O Hf O Hf Hf Hf O Hf O O B B O O O O O O O Sm B O B O Sm B O B O O", "tags": "11000011000111110101000110110001100010001001010111000100100101010110100021211122221122221212212211122111121222221212111121122122212211111212211111111111111111111111", "positions_angstrom": [[7.908, 6.568, 14.211], [0.745, 1.191, 9.497], [7.84, 9.416, 5.843], [8.157, 5.403, 7.633], [1.144, 0.239, 6.09], [3.814, 4.537, 5.83], [6.114, 8.394, 10.257], [6.839, 0.775, 9.937], [5.002, 1.686, 6.366], [2.759, 5.348, 6.793], [5.724, 2.92, 5.62], [4.493, 0.332, 15.186], [2.533, 0.082, 13.471], [2.883, 0.267, 15.086], [8.071, 5.408, 12.095], [6.259, 7.305, 12.492], [7.448, 3.324, 9.141], [9.58, 5.394, 11.485], [1.737, 1.59, 8.212], [3.857, 7.379, 11.705], [8.158, 5.497, 6.005], [0.932, 2.723, 5.892], [3.029, 6.828, 6.212], [9.334, 5.11, 9.906], [9.881, 8.377, 11.904], [9.995, 9.21, 8.896], [9.669, 8.654, 10.337], [10.202, 2.607, 11.894], [6.322, 9.556, 6.409], [4.019, 7.942, 6.827], [8.679, 4.283, 8.683], [5.373, 5.892, 10.176], [10.28, 6.798, 11.921], [1.177, 5.092, 6.692], [6.14, 9.698, 8.027], [0.122, 8.522, 5.847], [8.749, 2.145, 12.337], [4.744, 5.787, 8.689], [5.435, 4.437, 6.074], [9.903, 0.354, 8.945], [5.372, 7.23, 11.168], [5.652, 0.36, 5.749], [0.051, 3.935, 6.47], [6.07, 1.279, 12.807], [9.838, 3.474, 7.865], [5.317, 2.586, 10.504], [8.956, 8.503, 7.883], [1.589, 0.366, 10.681], [1.377, 0.249, 12.337], [6.275, 2.262, 9.225], [4.578, 7.365, 8.264], [5.369, 8.294, 5.995], [9.338, 4.465, 5.516], [7.31, 7.942, 13.529], [8.583, 6.984, 5.605], [2.973, 9.179, 6.737], [0.092, 2.434, 10.3], [1.333, 9.26, 6.694], [5.412, 1.902, 7.911], [0.748, 1.689, 12.743], [9.041, 8.372, 6.261], [4.736, 10.481, 10.616], [1.845, 1.586, 6.592], [8.514, 8.659, 12.714], [5.596, 4.886, 7.636], [5.59, 1.2, 11.342], [5.909, 9.834, 9.618], [3.397, 1.702, 6.183], [0.427, 9.432, 12.531], [3.217, 5.222, 8.376], [0.969, 8.95, 8.25], [6.674, 5.241, 5.376], [6.464, 7.639, 23.198], [2.266, 7.477, 13.477], [10.42, 5.901, 23.572], [2.424, 9.44, 16.005], [6.048, 10.01, 16.173], [9.184, 2.349, 19.933], [2.362, 9.397, 23.619], [5.167, 9.388, 23.568], [2.68, 4.142, 21.795], [10.461, 4.152, 21.608], [6.746, 6.319, 19.663], [4.663, 10.267, 17.721], [2.362, 5.891, 23.613], [7.936, 0.642, 21.807], [6.462, 0.64, 23.195], [7.608, 9.393, 23.625], [0.247, 4.127, 19.431], [10.467, 0.644, 21.611], [7.375, 4.197, 19.103], [10.412, 2.404, 23.562], [2.686, 0.642, 21.804], [7.894, 4.299, 14.181], [5.217, 7.634, 21.61], [7.939, 7.647, 21.814], [2.937, 9.104, 18.027], [7.278, 1.013, 16.232], [9.088, 5.756, 19.864], [5.21, 4.138, 21.602], [2.356, 2.396, 23.614], [9.269, 7.886, 17.817], [5.222, 0.579, 19.534], [4.179, 7.515, 18.113], [0.66, 2.51, 16.848], [10.469, 7.658, 21.619], [10.454, 4.206, 12.144], [7.933, 4.148, 21.802], [3.8, 5.891, 22.085], [7.603, 2.393, 23.613], [9.051, 5.897, 22.098], [1.212, 4.145, 23.191], [2.859, 5.762, 18.107], [5.216, 0.635, 21.607], [9.418, 9.385, 20.028], [5.165, 5.884, 23.564], [5.683, 7.986, 19.437], [4.125, 6.016, 13.66], [0.073, 7.802, 19.284], [8.05, 2.448, 17.807], [5.161, 2.392, 23.561], [1.651, 7.464, 17.699], [1.246, 9.584, 19.055], [1.218, 7.647, 23.202], [1.213, 0.646, 23.196], [7.79, 6.259, 17.02], [3.802, 9.392, 22.09], [7.608, 5.89, 23.623], [9.046, 2.397, 22.088], [3.949, 5.479, 19.84], [10.418, 9.405, 23.582], [3.797, 2.392, 22.084], [4.145, 2.379, 19.983], [6.386, 2.014, 18.807], [6.563, 9.668, 19.81], [8.864, 4.949, 15.951], [4.785, 4.441, 17.604], [6.458, 4.141, 23.19], [10.372, 0.644, 19.492], [9.055, 9.397, 22.102], [2.687, 7.644, 21.806], [5.343, 3.944, 19.51], [1.105, 2.247, 18.985], [1.186, 5.911, 19.544], [7.895, 5.417, 13.442], [3.374, 6.977, 12.968], [3.914, 9.374, 19.958], [9.497, 2.855, 15.648], [5.198, 4.822, 15.305], [6.879, 8.413, 17.487], [2.003, 1.482, 15.789], [9.567, 3.982, 17.783], [1.639, 4.208, 17.596], [7.721, 2.128, 14.196], [7.779, 5.452, 19.463], [9.707, 1.139, 17.639], [5.626, 4.316, 16.502], [3.176, 6.021, 15.903], [1.437, 7.356, 15.391], [4.121, 5.631, 14.98], [6.708, 8.924, 14.622], [7.981, 7.547, 17.419], [10.402, 5.904, 15.431], [6.856, 3.672, 16.532]]}, "structure_after_r2SCAN": {"cell_angstrom": [10.5, 10.5, 29.0], "elements": "O Si O O O O O O Si Si O O O Si O O O Si O O Si O O O Si Si O Si Si Si Si O O O O O O Si Si O Si O Si O O O O O Si Si O O O Si O O O Si O O Si O Si O O Si Si O O O O O Hf O O O Hf O O O O O O O O O Hf O Hf O O O O O O O Hf O O O O O Hf O Hf O O O Hf O Hf Hf Hf O O O Hf O Hf Hf O O O Hf Hf O Hf O Hf O O Hf O O O Hf O Hf Hf Hf O Hf O O B B O O O O O O O Sm B O B O Sm B O B O O", "tags": "11000011000111110101000110110001100010001001010111000100100101010110100021211122221122221212212211122111121222221212111121122122212211111212211111111111111111111111", "positions_angstrom": [[7.889, 6.38, 14.118], [0.746, 1.177, 9.492], [7.84, 9.416, 5.843], [8.157, 5.403, 7.633], [1.144, 0.239, 6.09], [3.814, 4.537, 5.83], [6.069, 8.433, 10.292], [6.744, 0.773, 9.964], [5.002, 1.686, 6.366], [2.759, 5.348, 6.793], [5.724, 2.92, 5.62], [4.435, 0.009, 15.059], [2.538, -0.098, 13.319], [2.83, -0.052, 14.951], [8.019, 5.245, 12.007], [6.256, 7.123, 12.41], [7.448, 3.324, 9.141], [9.552, 5.27, 11.485], [1.737, 1.59, 8.212], [3.839, 7.317, 11.608], [8.158, 5.497, 6.005], [0.932, 2.723, 5.892], [3.029, 6.828, 6.212], [9.379, 5.077, 9.887], [9.853, 8.263, 11.857], [9.995, 9.21, 8.896], [9.671, 8.582, 10.302], [10.12, 2.478, 11.891], [6.322, 9.556, 6.409], [4.019, 7.942, 6.827], [8.679, 4.283, 8.683], [5.417, 5.859, 10.137], [10.228, 6.685, 11.914], [1.177, 5.092, 6.692], [6.14, 9.698, 8.027], [0.122, 8.522, 5.847], [8.651, 1.984, 12.22], [4.744, 5.787, 8.689], [5.435, 4.437, 6.074], [9.903, 0.354, 8.945], [5.36, 7.191, 11.116], [5.652, 0.36, 5.749], [0.051, 3.935, 6.47], [5.748, 1.151, 12.708], [9.838, 3.474, 7.865], [5.224, 2.616, 10.437], [8.956, 8.503, 7.883], [1.551, 0.278, 10.634], [1.326, 0.126, 12.279], [6.263, 2.274, 9.227], [4.578, 7.365, 8.264], [5.369, 8.294, 5.995], [9.338, 4.465, 5.516], [7.3, 7.748, 13.441], [8.583, 6.984, 5.605], [2.973, 9.179, 6.737], [0.104, 2.404, 10.307], [1.333, 9.26, 6.694], [5.412, 1.902, 7.911], [0.665, 1.537, 12.719], [9.041, 8.372, 6.261], [4.555, 10.498, 10.397], [1.845, 1.586, 6.592], [8.481, 8.526, 12.656], [5.596, 4.886, 7.636], [5.353, 1.189, 11.227], [5.841, 9.837, 9.591], [3.397, 1.702, 6.183], [0.384, 9.31, 12.505], [3.217, 5.222, 8.376], [0.969, 8.95, 8.25], [6.674, 5.241, 5.376], [6.184, 7.139, 22.946], [2.137, 7.17, 13.226], [10.14, 5.4, 23.319], [2.325, 9.084, 15.778], [5.925, 9.618, 16.094], [8.857, 1.791, 19.67], [2.082, 8.896, 23.366], [4.887, 8.888, 23.316], [2.401, 3.641, 21.542], [10.181, 3.652, 21.356], [6.497, 5.822, 19.457], [4.433, 9.826, 17.521], [2.083, 5.39, 23.36], [7.657, 0.142, 21.555], [6.183, 0.139, 22.942], [7.329, 8.893, 23.372], [0.06, 3.711, 19.226], [10.188, 0.143, 21.359], [7.133, 3.726, 18.847], [10.133, 1.904, 23.31], [2.406, 0.141, 21.551], [7.691, 4.085, 14.042], [4.938, 7.133, 21.357], [7.659, 7.146, 21.561], [2.737, 8.645, 17.793], [7.155, 0.594, 16.191], [8.845, 5.273, 19.617], [4.93, 3.638, 21.35], [2.077, 1.895, 23.361], [9.107, 7.432, 17.519], [4.97, 0.115, 19.316], [3.992, 7.062, 17.847], [0.474, 2.083, 16.648], [10.189, 7.157, 21.366], [10.374, 4.074, 12.181], [7.653, 3.647, 21.549], [3.521, 5.39, 21.833], [7.324, 1.892, 23.361], [8.771, 5.396, 21.845], [0.933, 3.645, 22.939], [2.666, 5.318, 17.833], [4.936, 0.135, 21.354], [9.183, 8.904, 19.763], [4.886, 5.384, 23.311], [5.427, 7.485, 19.245], [4.08, 5.822, 13.483], [-0.14, 7.356, 19.039], [7.852, 1.975, 17.71], [4.882, 1.891, 23.308], [1.458, 7.029, 17.454], [1.028, 9.13, 18.805], [0.939, 7.146, 22.949], [0.934, 0.145, 22.944], [7.586, 5.775, 16.901], [3.522, 8.892, 21.838], [7.329, 5.389, 23.37], [8.766, 1.896, 21.836], [3.709, 5.017, 19.589], [10.139, 8.904, 23.33], [3.517, 1.892, 21.831], [3.872, 1.901, 19.733], [6.136, 1.556, 18.64], [6.299, 9.173, 19.573], [8.709, 4.497, 15.83], [4.586, 3.991, 17.355], [6.179, 3.64, 22.938], [10.175, 0.167, 19.249], [8.775, 8.896, 21.85], [2.407, 7.144, 21.554], [5.096, 3.46, 19.269], [0.868, 1.824, 18.846], [0.969, 5.485, 19.301], [7.804, 5.222, 13.351], [3.314, 6.772, 12.801], [3.657, 8.881, 19.716], [9.372, 2.473, 15.397], [5.016, 4.431, 15.071], [6.711, 7.959, 17.268], [1.911, 1.115, 15.658], [9.378, 3.5, 17.597], [1.462, 3.753, 17.395], [7.464, 1.83, 14.115], [7.537, 4.98, 19.211], [9.567, 0.693, 17.393], [5.43, 3.871, 16.255], [2.979, 5.63, 15.644], [1.151, 7.016, 15.122], [3.977, 5.303, 14.761], [6.656, 8.736, 14.484], [7.796, 7.086, 17.206], [10.256, 5.374, 15.258], [6.639, 3.183, 16.281]]}, "notes_on_the_results": {"known_limit": "Where our DFT code holds a lanthanide's 4f shell in the core, it uses pslibrary's PAW files with an added f projector. That projector was set by agreement with VASP, so a repeat in VASP isn't wholly independent. "}, "run_times": ["melt and quench of 2 cells with the learned potential PET-MAD, 64 runs (164 atoms): 2,184 to 7,458 s each on 4 vCPUs (AMD EPYC, Intel Xeon).", "r²SCAN relaxation in our DFT code, 128 runs (164 atoms): 127 to 865 s each on 16 vCPUs (AMD EPYC, Intel Xeon).", "HSE06 single point in our DFT code, 4 runs (164 atoms): 640 to 742 s each on 16 vCPUs (AMD EPYC, Intel Xeon)."]}